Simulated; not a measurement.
{"material": "amorphous P₀.₇Ti₀.₃O₂.₃₅ on 4H-SiC", "family": "amorphous insulators on GaN and silicon carbide", "design": {"channel": "4H-SiC", "host": "P", "guest": "Ti", "share": 0.3, "nitrogen": 0}, "what": "one periodic stack of amorphous P₀.₇Ti₀.₃O₂.₃₅ and 4H-SiC(0001), with two interfaces", "formula": "Ti9C120H24O85P22Si120", "method": "Quenched from the melt with the learned potential PET-MAD, and partly relaxed in r²SCAN with the channel's inner planes held. The barriers use this stack's line-up, HSE06 edges for the channel, and dielectric-dependent PBE0 edges for the vibrating glass. The channel is two mirrored halves, whose backs are capped with hydrogen and face each other across a gap.", "check_against_measurements": {"summary": "Barriers for holes were compared with 18 photoemission values from three groups, mostly of simple oxides on GaN. A change of insulator within one group's values was 0.63 eV off, against 1.03 eV for predicting no change, but among the metal oxides alone it was hardly better than predicting no change. Barriers for electrons failed the same check (1.6 eV off, no better than no change), and oxynitrides, the interface's own dipole and the other properties are unchecked.", "properties": {"barrier for holes": {"bar": "missed, with an error in a change of 0.63 eV, where 0.5 was allowed and predicting no change gives 1.03", "least_change_taken_as_resolved": "0.65 eV"}}, "failed": {"barrier for electrons": "an error in a change of 1.63 eV, against a bar of 0.50 and 1.60 for predicting no change"}}, "known_limit": "Against 12 measured cases on GaN and SiC, ten of this method's conduction edges were within about 0.8 eV, as often high as low. MgO's was about 3 eV too low, and that of an oxide of Al and Ti 1.5 eV too high. So a change in the barrier for electrons between insulators was no better than predicting none.", "caveats": ["By our own rule, a cell is partly crystallised if its cations' strongest Bragg peak is over half a perfect crystal's. Glassy ones have 0.15 to 0.4 of it, and some lie between.", "The hybrid's gaps of these glasses can miss those of real films by about 2 eV either way. Silica's is 9.9 eV against a measured 8.9 (Afanas'ev and Stesmans, 2000), and MgO's barriers on GaN are 2.3 eV for holes and 0.1 for electrons, against a measured 1.2 and 2.8 (Supardan and colleagues, 2019)."], "quench_ps": 13.8, "partly_crystallised": false, "strongest_bragg_peak_of_the_cations": 0.197, "barriers_ev": {"electrons": 0.695, "holes": 2.358}, "r2scan_gap_at_one_k_point_ev": 1.918, "largest_force_left_ev_angstrom": 0.397, "structure_from_learned_potential": {"lattice_angstrom": [[9.228, 5.328, 0.0], [-9.228, 5.328, 0.0], [0.0, 0.0, 49.69]], "sites_fractional": [["Si", 0.9952, 0.4977, 0.5479], ["Si", 0.1687, 0.8341, 0.5504], ["Si", 0.9942, 0.9985, 0.5516], ["Si", 0.1587, 0.336, 0.5534], ["Si", 0.3301, 0.6709, 0.5526], ["Si", 0.3264, 0.1622, 0.5516], ["Si", 0.4945, 0.4934, 0.5537], ["Si", 0.6681, 0.8383, 0.5531], ["Si", 0.5006, 0.0092, 0.5512], ["Si", 0.6671, 0.3325, 0.5483], ["Si", 0.8317, 0.662, 0.5511], ["Si", 0.8314, 0.1624, 0.5512], ["C", 0.1648, 0.6659, 0.5383], ["C", 0.3306, 0.0001, 0.5377], ["C", 0.1626, 0.1694, 0.5402], ["C", 0.3305, 0.5017, 0.5411], ["C", 0.4984, 0.8361, 0.5405], ["C", 0.4963, 0.3298, 0.5392], ["C", 0.6636, 0.6648, 0.5412], ["C", 0.831, 0.9982, 0.5377], ["C", 0.6687, 0.1674, 0.5377], ["C", 0.8312, 0.5007, 0.5362], ["C", 0.9989, 0.8318, 0.5399], ["C", 0.9963, 0.3316, 0.5382], ["Si", 0.167, 0.6669, 0.5004], ["Si", 0.3329, 0.0002, 0.5004], ["Si", 0.1656, 0.1677, 0.5015], ["Si", 0.3328, 0.5004, 0.5018], ["Si", 0.4999, 0.8338, 0.5016], ["Si", 0.4988, 0.3326, 0.501], ["Si", 0.6659, 0.6663, 0.5018], ["Si", 0.8327, 0.9996, 0.5006], ["Si", 0.6672, 0.1663, 0.5003], ["Si", 0.8329, 0.5004, 0.4994], ["Si", 0.9996, 0.8331, 0.5011], ["Si", 0.9995, 0.3322, 0.5005], ["C", 0.1667, 0.5, 0.4883], ["C", 0.3333, 0.8333, 0.4883], ["C", 0.1667, 1.0, 0.4883], ["C", 0.3333, 0.3333, 0.4883], ["C", 0.5, 0.6667, 0.4883], ["C", 0.5, 0.1667, 0.4883], ["C", 0.6667, 0.5, 0.4883], ["C", 0.8333, 0.8333, 0.4883], ["C", 0.6667, 1.0, 0.4883], ["C", 0.8333, 0.3333, 0.4883], ["C", 0.0, 0.6667, 0.4883], ["C", 0.0, 0.1667, 0.4883], ["Si", 0.1667, 0.5, 0.4502], ["Si", 0.3333, 0.8333, 0.4502], ["Si", 0.1667, 1.0, 0.4502], ["Si", 0.3333, 0.3333, 0.4502], ["Si", 0.5, 0.6667, 0.4502], ["Si", 0.5, 0.1667, 0.4502], ["Si", 0.6667, 0.5, 0.4502], ["Si", 0.8333, 0.8333, 0.4502], ["Si", 0.6667, 1.0, 0.4502], ["Si", 0.8333, 0.3333, 0.4502], ["Si", 0.0, 0.6667, 0.4502], ["Si", 0.0, 0.1667, 0.4502], ["C", 0.1667, 0.6667, 0.4375], ["C", 0.3333, 0.0, 0.4375], ["C", 0.1667, 0.1667, 0.4375], ["C", 0.3333, 0.5, 0.4375], ["C", 0.5, 0.8333, 0.4375], ["C", 0.5, 0.3333, 0.4375], ["C", 0.6667, 0.6667, 0.4375], ["C", 0.8333, 0.0, 0.4375], ["C", 0.6667, 0.1667, 0.4375], ["C", 0.8333, 0.5, 0.4375], ["C", 0.0, 0.8333, 0.4375], ["C", 0.0, 0.3333, 0.4375], ["Si", 0.1667, 0.6667, 0.3995], ["Si", 0.3333, 0.0, 0.3995], ["Si", 0.1667, 0.1667, 0.3995], ["Si", 0.3333, 0.5, 0.3995], ["Si", 0.5, 0.8333, 0.3995], ["Si", 0.5, 0.3333, 0.3995], ["Si", 0.6667, 0.6667, 0.3995], ["Si", 0.8333, 0.0, 0.3995], ["Si", 0.6667, 0.1667, 0.3995], ["Si", 0.8333, 0.5, 0.3995], ["Si", 0.0, 0.8333, 0.3995], ["Si", 0.0, 0.3333, 0.3995], ["C", 1.0, 0.5, 0.3869], ["C", 0.1667, 0.8333, 0.3869], ["C", 0.0, 0.0, 0.3869], ["C", 0.1667, 0.3333, 0.3869], ["C", 0.3333, 0.6667, 0.3869], ["C", 0.3333, 0.1667, 0.3869], ["C", 0.5, 0.5, 0.3869], ["C", 0.6667, 0.8333, 0.3869], ["C", 0.5, 1.0, 0.3869], ["C", 0.6667, 0.3333, 0.3869], ["C", 0.8333, 0.6667, 0.3869], ["C", 0.8333, 0.1667, 0.3869], ["Si", 1.0, 0.5, 0.3488], ["Si", 0.1667, 0.8333, 0.3488], ["Si", 0.0, 0.0, 0.3488], ["Si", 0.1667, 0.3333, 0.3488], ["Si", 0.3333, 0.6667, 0.3488], ["Si", 0.3333, 0.1667, 0.3488], ["Si", 0.5, 0.5, 0.3488], ["Si", 0.6667, 0.8333, 0.3488], ["Si", 0.5, 1.0, 0.3488], ["Si", 0.6667, 0.3333, 0.3488], ["Si", 0.8333, 0.6667, 0.3488], ["Si", 0.8333, 0.1667, 0.3488], ["C", 0.1667, 0.6667, 0.3361], ["C", 0.3333, 0.0, 0.3361], ["C", 0.1667, 0.1667, 0.3361], ["C", 0.3333, 0.5, 0.3361], ["C", 0.5, 0.8333, 0.3361], ["C", 0.5, 0.3333, 0.3361], ["C", 0.6667, 0.6667, 0.3361], ["C", 0.8333, 0.0, 0.3361], ["C", 0.6667, 0.1667, 0.3361], ["C", 0.8333, 0.5, 0.3361], ["C", 0.0, 0.8333, 0.3361], ["C", 0.0, 0.3333, 0.3361], ["H", 0.1667, 0.6667, 0.3146], ["H", 0.3333, 0.0, 0.3146], ["H", 0.1667, 0.1667, 0.3146], ["H", 0.3333, 0.5, 0.3146], ["H", 0.5, 0.8333, 0.3146], ["H", 0.5, 0.3333, 0.3146], ["H", 0.6667, 0.6667, 0.3146], ["H", 0.8333, 0.0, 0.3146], ["H", 0.6667, 0.1667, 0.3146], ["H", 0.8333, 0.5, 0.3146], ["H", 0.0, 0.8333, 0.3146], ["H", 0.0, 0.3333, 0.3146], ["Si", 0.9953, 0.4966, 0.0014], ["Si", 0.164, 0.8355, 0.9998], ["Si", 0.0012, 0.0061, 0.0029], ["Si", 0.1664, 0.3435, 0.9979], ["Si", 0.3341, 0.6726, 0.9992], ["Si", 0.3345, 0.1729, 0.0005], ["Si", 0.5003, 0.4977, 0.9982], ["Si", 0.6735, 0.8399, 0.0007], ["Si", 0.5021, 0.0058, 0.9995], ["Si", 0.6633, 0.3361, 0.9991], ["Si", 0.8405, 0.6709, 0.999], ["Si", 0.8357, 0.1678, 0.0016], ["C", 0.1653, 0.6683, 0.0122], ["C", 0.3325, 0.0016, 0.0118], ["C", 0.1681, 0.175, 0.0121], ["C", 0.3359, 0.5055, 0.0111], ["C", 0.503, 0.8374, 0.0115], ["C", 0.5003, 0.3357, 0.0136], ["C", 0.6694, 0.6686, 0.0104], ["C", 0.8338, 0.0027, 0.015], ["C", 0.6689, 0.1709, 0.012], ["C", 0.8314, 0.5021, 0.0124], ["C", 0.001, 0.8374, 0.0132], ["C", 0.0003, 0.3338, 0.0135], ["Si", 0.1666, 0.667, 0.0505], ["Si", 0.3332, 0.0002, 0.0504], ["Si", 0.1674, 0.1692, 0.0505], ["Si", 0.3337, 0.5007, 0.0499], ["Si", 0.5004, 0.8339, 0.0503], ["Si", 0.5002, 0.334, 0.0508], ["Si", 0.6671, 0.6664, 0.0499], ["Si", 0.8331, 0.0004, 0.0519], ["Si", 0.6669, 0.1676, 0.0505], ["Si", 0.8323, 0.5003, 0.0505], ["Si", 0.0, 0.8335, 0.051], ["Si", 0.0004, 0.3331, 0.051], ["C", 0.1667, 0.5, 0.0632], ["C", 0.3333, 0.8333, 0.0632], ["C", 0.1667, 1.0, 0.0632], ["C", 0.3333, 0.3333, 0.0632], ["C", 0.5, 0.6667, 0.0632], ["C", 0.5, 0.1667, 0.0632], ["C", 0.6667, 0.5, 0.0632], ["C", 0.8333, 0.8333, 0.0632], ["C", 0.6667, 1.0, 0.0632], ["C", 0.8333, 0.3333, 0.0632], ["C", 0.0, 0.6667, 0.0632], ["C", 0.0, 0.1667, 0.0632], ["Si", 0.1667, 0.5, 0.1013], ["Si", 0.3333, 0.8333, 0.1013], ["Si", 0.1667, 1.0, 0.1013], ["Si", 0.3333, 0.3333, 0.1013], ["Si", 0.5, 0.6667, 0.1013], ["Si", 0.5, 0.1667, 0.1013], ["Si", 0.6667, 0.5, 0.1013], ["Si", 0.8333, 0.8333, 0.1013], ["Si", 0.6667, 1.0, 0.1013], ["Si", 0.8333, 0.3333, 0.1013], ["Si", 0.0, 0.6667, 0.1013], ["Si", 0.0, 0.1667, 0.1013], ["C", 0.1667, 0.6667, 0.114], ["C", 0.3333, 0.0, 0.114], ["C", 0.1667, 0.1667, 0.114], ["C", 0.3333, 0.5, 0.114], ["C", 0.5, 0.8333, 0.114], ["C", 0.5, 0.3333, 0.114], ["C", 0.6667, 0.6667, 0.114], ["C", 0.8333, 0.0, 0.114], ["C", 0.6667, 0.1667, 0.114], ["C", 0.8333, 0.5, 0.114], ["C", 0.0, 0.8333, 0.114], ["C", 0.0, 0.3333, 0.114], ["Si", 0.1667, 0.6667, 0.152], ["Si", 0.3333, 0.0, 0.152], ["Si", 0.1667, 0.1667, 0.152], ["Si", 0.3333, 0.5, 0.152], ["Si", 0.5, 0.8333, 0.152], ["Si", 0.5, 0.3333, 0.152], ["Si", 0.6667, 0.6667, 0.152], ["Si", 0.8333, 0.0, 0.152], ["Si", 0.6667, 0.1667, 0.152], ["Si", 0.8333, 0.5, 0.152], ["Si", 0.0, 0.8333, 0.152], ["Si", 0.0, 0.3333, 0.152], ["C", 1.0, 0.5, 0.1646], ["C", 0.1667, 0.8333, 0.1646], ["C", 0.0, 0.0, 0.1646], ["C", 0.1667, 0.3333, 0.1646], ["C", 0.3333, 0.6667, 0.1646], ["C", 0.3333, 0.1667, 0.1646], ["C", 0.5, 0.5, 0.1646], ["C", 0.6667, 0.8333, 0.1646], ["C", 0.5, 1.0, 0.1646], ["C", 0.6667, 0.3333, 0.1646], ["C", 0.8333, 0.6667, 0.1646], ["C", 0.8333, 0.1667, 0.1646], ["Si", 1.0, 0.5, 0.2027], ["Si", 0.1667, 0.8333, 0.2027], ["Si", 0.0, 0.0, 0.2027], ["Si", 0.1667, 0.3333, 0.2027], ["Si", 0.3333, 0.6667, 0.2027], ["Si", 0.3333, 0.1667, 0.2027], ["Si", 0.5, 0.5, 0.2027], ["Si", 0.6667, 0.8333, 0.2027], ["Si", 0.5, 1.0, 0.2027], ["Si", 0.6667, 0.3333, 0.2027], ["Si", 0.8333, 0.6667, 0.2027], ["Si", 0.8333, 0.1667, 0.2027], ["C", 0.1667, 0.6667, 0.2154], ["C", 0.3333, 0.0, 0.2154], ["C", 0.1667, 0.1667, 0.2154], ["C", 0.3333, 0.5, 0.2154], ["C", 0.5, 0.8333, 0.2154], ["C", 0.5, 0.3333, 0.2154], ["C", 0.6667, 0.6667, 0.2154], ["C", 0.8333, 0.0, 0.2154], ["C", 0.6667, 0.1667, 0.2154], ["C", 0.8333, 0.5, 0.2154], ["C", 0.0, 0.8333, 0.2154], ["C", 0.0, 0.3333, 0.2154], ["H", 0.1667, 0.6667, 0.2369], ["H", 0.3333, 0.0, 0.2369], ["H", 0.1667, 0.1667, 0.2369], ["H", 0.3333, 0.5, 0.2369], ["H", 0.5, 0.8333, 0.2369], ["H", 0.5, 0.3333, 0.2369], ["H", 0.6667, 0.6667, 0.2369], ["H", 0.8333, 0.0, 0.2369], ["H", 0.6667, 0.1667, 0.2369], ["H", 0.8333, 0.5, 0.2369], ["H", 0.0, 0.8333, 0.2369], ["H", 0.0, 0.3333, 0.2369], ["O", 0.8303, 0.452, 0.623], ["O", 0.6215, 0.89, 0.6758], ["O", 0.0533, 0.4105, 0.6332], ["P", 0.7002, 0.0544, 0.6653], ["O", 0.7472, 0.4657, 0.7433], ["O", 0.8732, 0.6828, 0.9659], ["O", 0.389, 0.1211, 0.6888], ["O", 0.5169, 0.7227, 0.9321], ["P", 0.3809, 0.7196, 0.9358], ["O", 0.8037, 0.8417, 0.631], ["Ti", 0.4848, 0.313, 0.9463], ["O", 0.4649, 0.1361, 0.928], ["P", 0.0226, 0.268, 0.8876], ["O", 0.8452, 0.1452, 0.9681], ["P", 0.1192, 0.3332, 0.6179], ["O", 0.143, 0.8317, 0.9666], ["P", 0.5707, 0.4007, 0.8599], ["O", 0.5678, 0.4014, 0.8285], ["O", 0.0297, 0.6345, 0.9314], ["Ti", 0.4563, 0.4028, 0.622], ["O", 0.6855, 0.8622, 0.5853], ["O", 0.7127, 0.5561, 0.9137], ["O", 0.8789, 0.0164, 0.9274], ["O", 0.8197, 0.1487, 0.6868], ["O", 0.7363, 0.7986, 0.897], ["O", 0.3178, 0.6852, 0.9664], ["P", 0.2999, 0.1475, 0.6659], ["O", 0.9017, 0.4821, 0.7837], ["O", 0.9895, 0.3623, 0.8677], ["O", 0.5851, 0.1012, 0.6672], ["O", 0.1199, 0.7074, 0.6755], ["O", 0.0312, 0.1712, 0.6228], ["Ti", 0.0311, 0.9628, 0.7075], ["P", 0.7544, 0.8764, 0.7435], ["P", 0.2524, 0.7667, 0.6044], ["O", 0.66, 0.7737, 0.7171], ["O", 0.1562, 0.3712, 0.9654], ["O", 0.4068, 0.3788, 0.7888], ["P", 0.0647, 0.7382, 0.7017], ["O", 0.8353, 0.6247, 0.5847], ["O", 0.8654, 0.9393, 0.6857], ["O", 0.3709, 0.8875, 0.6201], ["O", 0.0134, 0.6086, 0.7209], ["O", 0.6424, 0.3293, 0.9666], ["P", 0.8851, 0.1579, 0.7167], ["P", 0.7111, 0.821, 0.688], ["O", 0.7668, 0.0288, 0.7335], ["P", 0.7474, 0.6591, 0.8914], ["O", 0.1631, 0.8893, 0.7147], ["Ti", 0.3993, 0.0855, 0.609], ["O", 0.6155, 0.3135, 0.7846], ["O", 0.1279, 0.6685, 0.6218], ["P", 0.8344, 0.4824, 0.5939], ["P", 0.7619, 0.6962, 0.6426], ["O", 0.6938, 0.5527, 0.7873], ["O", 0.4773, 0.4645, 0.5858], ["P", 0.5486, 0.4076, 0.797], ["O", 0.3727, 0.3264, 0.9158], ["P", 0.8768, 0.3643, 0.8462], ["O", 0.6386, 0.5688, 0.8663], ["O", 0.5046, 0.0097, 0.9671], ["O", 0.307, 0.1403, 0.5841], ["O", 0.6771, 0.6862, 0.6716], ["Ti", 0.8401, 0.427, 0.7147], ["P", 0.5129, 0.0275, 0.9351], ["O", 0.752, 0.0663, 0.6376], ["O", 0.1334, 0.354, 0.5857], ["O", 0.8871, 0.6733, 0.6472], ["O", 0.6435, 0.3279, 0.8713], ["O", 0.7124, 0.8743, 0.9677], ["O", 0.3806, 0.3069, 0.6593], ["O", 0.9729, 0.4933, 0.5811], ["O", 0.9835, 0.0113, 0.9699], ["O", 0.3997, 0.3204, 0.8663], ["P", 0.5368, 0.1368, 0.6972], ["O", 0.0008, 0.3151, 0.9155], ["O", 0.9461, 0.1098, 0.8809], ["O", 0.0241, 0.1574, 0.7165], ["O", 0.5139, 0.2687, 0.6195], ["O", 0.6988, 0.354, 0.5812], ["O", 0.9344, 0.7624, 0.6963], ["O", 0.6714, 0.8205, 0.7677], ["O", 0.2479, 0.5933, 0.9216], ["O", 0.9083, 0.7528, 0.8808], ["O", 0.9067, 0.8999, 0.7394], ["O", 0.2812, 0.0529, 0.6416], ["O", 0.2803, 0.4047, 0.6254], ["O", 0.6507, 0.0526, 0.9244], ["P", 0.7634, 0.4596, 0.7742], ["Ti", 0.0877, 0.4648, 0.9418], ["O", 0.3385, 0.1855, 0.968], ["O", 0.4975, 0.4729, 0.9659], ["O", 0.1842, 0.0968, 0.8905], ["O", 0.6452, 0.2965, 0.7015], ["O", 0.6299, 0.5686, 0.6296], ["Ti", 0.94, 0.9292, 0.899], ["P", 0.8495, 0.0106, 0.9565], ["P", 0.2862, 0.2566, 0.8907], ["O", 0.8357, 0.149, 0.5837], ["O", 0.9743, 0.9864, 0.5839], ["O", 0.3785, 0.8641, 0.928], ["O", 0.9068, 0.512, 0.8431], ["O", 0.5047, 0.0527, 0.5823], ["O", 0.7933, 0.2271, 0.8325], ["P", 0.0105, 0.745, 0.9464], ["O", 0.9768, 0.4685, 0.9694], ["O", 0.1928, 0.3345, 0.8837], ["O", 0.8925, 0.4486, 0.6781], ["O", 0.3095, 0.6838, 0.5861], ["Ti", 0.8464, 0.0099, 0.6056], ["O", 0.0047, 0.8582, 0.9283], ["Ti", 0.9899, 0.5504, 0.6494], ["O", 0.8926, 0.2952, 0.7274], ["O", 0.1545, 0.0892, 0.6802], ["O", 0.5254, 0.0294, 0.7165], ["O", 0.1894, 0.8357, 0.5836]]}, "structure_after_r2scan": {"lattice_angstrom": [[9.228, 5.328, 0.0], [-9.228, 5.328, 0.0], [0.0, 0.0, 49.69]], "sites_fractional": [["Si", 0.9975, 0.4979, 0.5481], ["Si", 0.1684, 0.8324, 0.5501], ["Si", 0.9957, 0.9976, 0.5518], ["Si", 0.1613, 0.3363, 0.5538], ["Si", 0.3311, 0.6705, 0.5524], ["Si", 0.3275, 0.1606, 0.5524], ["Si", 0.4968, 0.4958, 0.554], ["Si", 0.6698, 0.8381, 0.5536], ["Si", 0.5033, 0.0096, 0.5512], ["Si", 0.6698, 0.3326, 0.5487], ["Si", 0.833, 0.6616, 0.5513], ["Si", 0.8334, 0.1624, 0.5515], ["C", 0.1659, 0.6654, 0.538], ["C", 0.332, 0.9994, 0.5381], ["C", 0.1645, 0.1689, 0.5407], ["C", 0.332, 0.5017, 0.5412], ["C", 0.5002, 0.8361, 0.5407], ["C", 0.4977, 0.33, 0.5401], ["C", 0.6654, 0.6654, 0.5413], ["C", 0.8325, 0.998, 0.5378], ["C", 0.6707, 0.1677, 0.5377], ["C", 0.8329, 0.5006, 0.5363], ["C", 0.9997, 0.8313, 0.5398], ["C", 0.9986, 0.3317, 0.5385], ["Si", 0.167, 0.6666, 0.5003], ["Si", 0.3332, 0.0001, 0.5006], ["Si", 0.1661, 0.1676, 0.5017], ["Si", 0.333, 0.5003, 0.5019], ["Si", 0.5003, 0.8339, 0.5017], ["Si", 0.499, 0.3325, 0.5013], ["Si", 0.6664, 0.6665, 0.5019], ["Si", 0.8329, 0.9995, 0.5007], ["Si", 0.6677, 0.1664, 0.5003], ["Si", 0.8331, 0.5003, 0.4995], ["Si", 0.9995, 0.8328, 0.5011], ["Si", 0.9997, 0.3322, 0.5007], ["C", 0.1667, 0.5, 0.4883], ["C", 0.3333, 0.8333, 0.4883], ["C", 0.1667, 1.0, 0.4883], ["C", 0.3333, 0.3333, 0.4883], ["C", 0.5, 0.6667, 0.4883], ["C", 0.5, 0.1667, 0.4883], ["C", 0.6667, 0.5, 0.4883], ["C", 0.8333, 0.8333, 0.4883], ["C", 0.6667, 1.0, 0.4883], ["C", 0.8333, 0.3333, 0.4883], ["C", 0.0, 0.6667, 0.4883], ["C", 0.0, 0.1667, 0.4883], ["Si", 0.1667, 0.5, 0.4502], ["Si", 0.3333, 0.8333, 0.4502], ["Si", 0.1667, 1.0, 0.4502], ["Si", 0.3333, 0.3333, 0.4502], ["Si", 0.5, 0.6667, 0.4502], ["Si", 0.5, 0.1667, 0.4502], ["Si", 0.6667, 0.5, 0.4502], ["Si", 0.8333, 0.8333, 0.4502], ["Si", 0.6667, 1.0, 0.4502], ["Si", 0.8333, 0.3333, 0.4502], ["Si", 0.0, 0.6667, 0.4502], ["Si", 0.0, 0.1667, 0.4502], ["C", 0.1667, 0.6667, 0.4375], ["C", 0.3333, 0.0, 0.4375], ["C", 0.1667, 0.1667, 0.4375], ["C", 0.3333, 0.5, 0.4375], ["C", 0.5, 0.8333, 0.4375], ["C", 0.5, 0.3333, 0.4375], ["C", 0.6667, 0.6667, 0.4375], ["C", 0.8333, 0.0, 0.4375], ["C", 0.6667, 0.1667, 0.4375], ["C", 0.8333, 0.5, 0.4375], ["C", 0.0, 0.8333, 0.4375], ["C", 0.0, 0.3333, 0.4375], ["Si", 0.1667, 0.6667, 0.3995], ["Si", 0.3333, 0.0, 0.3995], ["Si", 0.1667, 0.1667, 0.3995], ["Si", 0.3333, 0.5, 0.3995], ["Si", 0.5, 0.8333, 0.3995], ["Si", 0.5, 0.3333, 0.3995], ["Si", 0.6667, 0.6667, 0.3995], ["Si", 0.8333, 0.0, 0.3995], ["Si", 0.6667, 0.1667, 0.3995], ["Si", 0.8333, 0.5, 0.3995], ["Si", 0.0, 0.8333, 0.3995], ["Si", 0.0, 0.3333, 0.3995], ["C", 1.0, 0.5, 0.3869], ["C", 0.1667, 0.8333, 0.3869], ["C", 0.0, 0.0, 0.3869], ["C", 0.1667, 0.3333, 0.3869], ["C", 0.3333, 0.6667, 0.3869], ["C", 0.3333, 0.1667, 0.3869], ["C", 0.5, 0.5, 0.3869], ["C", 0.6667, 0.8333, 0.3869], ["C", 0.5, 1.0, 0.3869], ["C", 0.6667, 0.3333, 0.3869], ["C", 0.8333, 0.6667, 0.3869], ["C", 0.8333, 0.1667, 0.3869], ["Si", 1.0, 0.5, 0.3488], ["Si", 0.1667, 0.8333, 0.3488], ["Si", 0.0, 0.0, 0.3488], ["Si", 0.1667, 0.3333, 0.3488], ["Si", 0.3333, 0.6667, 0.3488], ["Si", 0.3333, 0.1667, 0.3488], ["Si", 0.5, 0.5, 0.3488], ["Si", 0.6667, 0.8333, 0.3488], ["Si", 0.5, 1.0, 0.3488], ["Si", 0.6667, 0.3333, 0.3488], ["Si", 0.8333, 0.6667, 0.3488], ["Si", 0.8333, 0.1667, 0.3488], ["C", 0.1667, 0.6667, 0.3361], ["C", 0.3333, 0.0, 0.3361], ["C", 0.1667, 0.1667, 0.3361], ["C", 0.3333, 0.5, 0.3361], ["C", 0.5, 0.8333, 0.3361], ["C", 0.5, 0.3333, 0.3361], ["C", 0.6667, 0.6667, 0.3361], ["C", 0.8333, 0.0, 0.3361], ["C", 0.6667, 0.1667, 0.3361], ["C", 0.8333, 0.5, 0.3361], ["C", 0.0, 0.8333, 0.3361], ["C", 0.0, 0.3333, 0.3361], ["H", 0.1667, 0.6667, 0.3146], ["H", 0.3333, 0.0, 0.3146], ["H", 0.1667, 0.1667, 0.3146], ["H", 0.3333, 0.5, 0.3146], ["H", 0.5, 0.8333, 0.3146], ["H", 0.5, 0.3333, 0.3146], ["H", 0.6667, 0.6667, 0.3146], ["H", 0.8333, 0.0, 0.3146], ["H", 0.6667, 0.1667, 0.3146], ["H", 0.8333, 0.5, 0.3146], ["H", 0.0, 0.8333, 0.3146], ["H", 0.0, 0.3333, 0.3146], ["Si", 0.9949, 0.4932, 0.0012], ["Si", 0.1643, 0.8329, 0.0], ["Si", 0.0006, 0.0025, 0.0028], ["Si", 0.166, 0.3402, 0.998], ["Si", 0.3341, 0.6693, 0.9995], ["Si", 0.3337, 0.1689, 0.0004], ["Si", 0.4998, 0.4939, 0.998], ["Si", 0.6727, 0.8369, 0.0007], ["Si", 0.5014, 0.0016, 0.9997], ["Si", 0.6633, 0.3321, 0.9991], ["Si", 0.8406, 0.6681, 0.9989], ["Si", 0.8358, 0.1649, 0.0014], ["C", 0.1651, 0.6655, 0.0121], ["C", 0.3327, 0.999, 0.0119], ["C", 0.1676, 0.1717, 0.012], ["C", 0.3359, 0.5026, 0.0111], ["C", 0.5025, 0.8343, 0.0118], ["C", 0.4998, 0.3323, 0.0136], ["C", 0.6692, 0.6658, 0.0102], ["C", 0.8337, 0.0001, 0.015], ["C", 0.6686, 0.1673, 0.012], ["C", 0.8312, 0.4994, 0.0123], ["C", 0.001, 0.8347, 0.0132], ["C", 0.0001, 0.3311, 0.0135], ["Si", 0.1663, 0.6664, 0.0504], ["Si", 0.3331, 0.9997, 0.0503], ["Si", 0.1672, 0.1687, 0.0504], ["Si", 0.3337, 0.5, 0.0498], ["Si", 0.5005, 0.8333, 0.0503], ["Si", 0.5, 0.3333, 0.0507], ["Si", 0.667, 0.6659, 0.0497], ["Si", 0.8331, 0.0001, 0.0518], ["Si", 0.667, 0.1671, 0.0504], ["Si", 0.8322, 0.4997, 0.0504], ["Si", 0.9999, 0.833, 0.0509], ["Si", 0.0002, 0.3326, 0.0509], ["C", 0.1667, 0.5, 0.0632], ["C", 0.3333, 0.8333, 0.0632], ["C", 0.1667, 1.0, 0.0632], ["C", 0.3333, 0.3333, 0.0632], ["C", 0.5, 0.6667, 0.0632], ["C", 0.5, 0.1667, 0.0632], ["C", 0.6667, 0.5, 0.0632], ["C", 0.8333, 0.8333, 0.0632], ["C", 0.6667, 1.0, 0.0632], ["C", 0.8333, 0.3333, 0.0632], ["C", 0.0, 0.6667, 0.0632], ["C", 0.0, 0.1667, 0.0632], ["Si", 0.1667, 0.5, 0.1013], ["Si", 0.3333, 0.8333, 0.1013], ["Si", 0.1667, 1.0, 0.1013], ["Si", 0.3333, 0.3333, 0.1013], ["Si", 0.5, 0.6667, 0.1013], ["Si", 0.5, 0.1667, 0.1013], ["Si", 0.6667, 0.5, 0.1013], ["Si", 0.8333, 0.8333, 0.1013], ["Si", 0.6667, 1.0, 0.1013], ["Si", 0.8333, 0.3333, 0.1013], ["Si", 0.0, 0.6667, 0.1013], ["Si", 0.0, 0.1667, 0.1013], ["C", 0.1667, 0.6667, 0.114], ["C", 0.3333, 0.0, 0.114], ["C", 0.1667, 0.1667, 0.114], ["C", 0.3333, 0.5, 0.114], ["C", 0.5, 0.8333, 0.114], ["C", 0.5, 0.3333, 0.114], ["C", 0.6667, 0.6667, 0.114], ["C", 0.8333, 0.0, 0.114], ["C", 0.6667, 0.1667, 0.114], ["C", 0.8333, 0.5, 0.114], ["C", 0.0, 0.8333, 0.114], ["C", 0.0, 0.3333, 0.114], ["Si", 0.1667, 0.6667, 0.152], ["Si", 0.3333, 0.0, 0.152], ["Si", 0.1667, 0.1667, 0.152], ["Si", 0.3333, 0.5, 0.152], ["Si", 0.5, 0.8333, 0.152], ["Si", 0.5, 0.3333, 0.152], ["Si", 0.6667, 0.6667, 0.152], ["Si", 0.8333, 0.0, 0.152], ["Si", 0.6667, 0.1667, 0.152], ["Si", 0.8333, 0.5, 0.152], ["Si", 0.0, 0.8333, 0.152], ["Si", 0.0, 0.3333, 0.152], ["C", 1.0, 0.5, 0.1646], ["C", 0.1667, 0.8333, 0.1646], ["C", 0.0, 0.0, 0.1646], ["C", 0.1667, 0.3333, 0.1646], ["C", 0.3333, 0.6667, 0.1646], ["C", 0.3333, 0.1667, 0.1646], ["C", 0.5, 0.5, 0.1646], ["C", 0.6667, 0.8333, 0.1646], ["C", 0.5, 1.0, 0.1646], ["C", 0.6667, 0.3333, 0.1646], ["C", 0.8333, 0.6667, 0.1646], ["C", 0.8333, 0.1667, 0.1646], ["Si", 1.0, 0.5, 0.2027], ["Si", 0.1667, 0.8333, 0.2027], ["Si", 0.0, 0.0, 0.2027], ["Si", 0.1667, 0.3333, 0.2027], ["Si", 0.3333, 0.6667, 0.2027], ["Si", 0.3333, 0.1667, 0.2027], ["Si", 0.5, 0.5, 0.2027], ["Si", 0.6667, 0.8333, 0.2027], ["Si", 0.5, 1.0, 0.2027], ["Si", 0.6667, 0.3333, 0.2027], ["Si", 0.8333, 0.6667, 0.2027], ["Si", 0.8333, 0.1667, 0.2027], ["C", 0.1667, 0.6667, 0.2154], ["C", 0.3333, 0.0, 0.2154], ["C", 0.1667, 0.1667, 0.2154], ["C", 0.3333, 0.5, 0.2154], ["C", 0.5, 0.8333, 0.2154], ["C", 0.5, 0.3333, 0.2154], ["C", 0.6667, 0.6667, 0.2154], ["C", 0.8333, 0.0, 0.2154], ["C", 0.6667, 0.1667, 0.2154], ["C", 0.8333, 0.5, 0.2154], ["C", 0.0, 0.8333, 0.2154], ["C", 0.0, 0.3333, 0.2154], ["H", 0.1667, 0.6667, 0.2369], ["H", 0.3333, 0.0, 0.2369], ["H", 0.1667, 0.1667, 0.2369], ["H", 0.3333, 0.5, 0.2369], ["H", 0.5, 0.8333, 0.2369], ["H", 0.5, 0.3333, 0.2369], ["H", 0.6667, 0.6667, 0.2369], ["H", 0.8333, 0.0, 0.2369], ["H", 0.6667, 0.1667, 0.2369], ["H", 0.8333, 0.5, 0.2369], ["H", 0.0, 0.8333, 0.2369], ["H", 0.0, 0.3333, 0.2369], ["O", 0.8387, 0.4575, 0.6236], ["O", 0.6749, 0.914, 0.6811], ["O", 0.0619, 0.4104, 0.6342], ["P", 0.744, 0.0728, 0.6684], ["O", 0.7889, 0.5114, 0.7424], ["O", 0.8759, 0.678, 0.9658], ["O", 0.4647, 0.1853, 0.6945], ["O", 0.5168, 0.7083, 0.9324], ["P", 0.3822, 0.7083, 0.936], ["O", 0.8231, 0.8522, 0.6326], ["Ti", 0.4847, 0.3034, 0.9466], ["O", 0.4643, 0.1247, 0.9283], ["P", 0.03, 0.2596, 0.8873], ["O", 0.8473, 0.1416, 0.9679], ["P", 0.126, 0.3314, 0.6186], ["O", 0.145, 0.8291, 0.9667], ["P", 0.5772, 0.394, 0.8588], ["O", 0.5799, 0.3915, 0.827], ["O", 0.0364, 0.6315, 0.9318], ["Ti", 0.4731, 0.419, 0.6225], ["O", 0.689, 0.8622, 0.5859], ["O", 0.7326, 0.5472, 0.9116], ["O", 0.8776, 0.008, 0.9272], ["O", 0.881, 0.1731, 0.686], ["O", 0.7398, 0.7848, 0.8977], ["O", 0.3216, 0.6804, 0.9666], ["P", 0.3678, 0.1796, 0.6694], ["O", 0.8599, 0.3932, 0.7781], ["O", 0.9969, 0.3483, 0.866], ["O", 0.6302, 0.1183, 0.674], ["O", 0.1446, 0.7042, 0.6747], ["O", 0.0351, 0.1696, 0.6228], ["Ti", 0.0882, 0.981, 0.7075], ["P", 0.8263, 0.9165, 0.7454], ["P", 0.251, 0.7653, 0.6037], ["O", 0.7262, 0.8013, 0.7208], ["O", 0.1556, 0.3659, 0.9654], ["O", 0.4872, 0.514, 0.7947], ["P", 0.1059, 0.7457, 0.7018], ["O", 0.8378, 0.6241, 0.5849], ["O", 0.92, 0.9552, 0.6863], ["O", 0.3683, 0.8886, 0.619], ["O", 0.0659, 0.6238, 0.7222], ["O", 0.6425, 0.3223, 0.9667], ["P", 0.9547, 0.1902, 0.7156], ["P", 0.7654, 0.8416, 0.6909], ["O", 0.8328, 0.0628, 0.7327], ["P", 0.7584, 0.6515, 0.8901], ["O", 0.2147, 0.9001, 0.7125], ["Ti", 0.4163, 0.0939, 0.609], ["O", 0.5929, 0.35, 0.7775], ["O", 0.1315, 0.6653, 0.622], ["P", 0.8408, 0.4841, 0.5943], ["P", 0.7838, 0.7073, 0.6442], ["O", 0.7609, 0.5708, 0.7922], ["O", 0.4853, 0.4783, 0.5865], ["P", 0.5896, 0.4644, 0.7985], ["O", 0.3871, 0.3238, 0.9144], ["P", 0.8739, 0.3294, 0.8448], ["O", 0.6482, 0.5631, 0.865], ["O", 0.5024, 0.999, 0.9673], ["O", 0.308, 0.1321, 0.5851], ["O", 0.7133, 0.7025, 0.6746], ["Ti", 0.8857, 0.4437, 0.7182], ["P", 0.5132, 0.0171, 0.9354], ["O", 0.7673, 0.0727, 0.6393], ["O", 0.142, 0.3563, 0.5865], ["O", 0.9095, 0.6838, 0.6483], ["O", 0.6439, 0.3176, 0.871], ["O", 0.7109, 0.8709, 0.9677], ["O", 0.4296, 0.3347, 0.6607], ["O", 0.9791, 0.4958, 0.5814], ["O", 0.9817, 0.005, 0.9698], ["O", 0.4059, 0.3198, 0.8644], ["P", 0.572, 0.1338, 0.7042], ["O", 0.0018, 0.3071, 0.9145], ["O", 0.9555, 0.1005, 0.881], ["O", 0.0886, 0.1809, 0.7147], ["O", 0.5238, 0.2854, 0.6167], ["O", 0.7084, 0.3532, 0.5814], ["O", 0.9772, 0.7737, 0.6985], ["O", 0.7528, 0.8719, 0.7708], ["O", 0.2478, 0.5815, 0.9223], ["O", 0.9161, 0.7528, 0.8788], ["O", 0.977, 0.937, 0.7406], ["O", 0.3633, 0.0777, 0.6477], ["O", 0.2846, 0.3937, 0.6272], ["O", 0.6528, 0.0444, 0.9252], ["P", 0.7678, 0.4538, 0.7717], ["Ti", 0.084, 0.4547, 0.9418], ["O", 0.3362, 0.1775, 0.9678], ["O", 0.4962, 0.4638, 0.966], ["O", 0.1986, 0.0933, 0.8894], ["O", 0.7015, 0.2684, 0.7158], ["O", 0.649, 0.582, 0.6318], ["Ti", 0.9415, 0.921, 0.899], ["P", 0.8486, 0.0053, 0.9563], ["P", 0.2973, 0.2525, 0.8897], ["O", 0.8394, 0.1487, 0.584], ["O", 0.9771, 0.9845, 0.5841], ["O", 0.382, 0.8535, 0.9278], ["O", 0.9009, 0.472, 0.8371], ["O", 0.5142, 0.0564, 0.5825], ["O", 0.7837, 0.1811, 0.836], ["P", 0.014, 0.7404, 0.9465], ["O", 0.9751, 0.4628, 0.9693], ["O", 0.1999, 0.3281, 0.8842], ["O", 0.9016, 0.4618, 0.6813], ["O", 0.3108, 0.6839, 0.5859], ["Ti", 0.8512, 0.0096, 0.6056], ["O", 0.0082, 0.8524, 0.928], ["Ti", 0.9999, 0.5524, 0.6504], ["O", 0.9769, 0.3334, 0.7256], ["O", 0.2161, 0.1103, 0.6816], ["O", 0.5145, 0.9998, 0.7192], ["O", 0.1804, 0.8258, 0.5834]]}, "definitions": "The barrier for holes is the channel's valence edge less the insulator's, and that for electrons is the insulator's conduction edge less the channel's. By our own rule, the glass's valence edge passes over one filled level for every 20 anions, which in oxides usually puts it 0.2 to 0.7 eV under the highest, and with nitrogen can put it further. Its conduction edge passes over up to as many empty levels that are spread over fewer than ten atoms.", "run_times": ["r²SCAN and HSE06 on the channel's crystal (8 atoms): 8 s on 16 vCPUs (Intel Xeon).", "melt, quench and vibrations of the glass with PET-MAD, 6 runs (107 atoms): 1,302 to 2,799 s each on 4 vCPUs (AMD EPYC, Intel Xeon).", "r²SCAN relaxation of the glass in the DFT code, 6 runs (107 atoms): 359 to 962 s each on 16 vCPUs (AMD EPYC).", "levels of the glass in the DFT code, once with HSE06 and twice with dielectric-dependent PBE0, 6 runs (107 atoms): 219 to 554 s each on 16 vCPUs (AMD EPYC, Intel Xeon).", "melt and quench of the insulator on the channel with PET-MAD, 10 runs (284 atoms): 1,293 to 3,192 s each on 16 vCPUs (AMD EPYC).", "r²SCAN relaxation of the stack in the DFT code, 10 runs (380 atoms): 332 to 825 s each on 16 vCPUs (AMD EPYC, Intel Xeon)."]}